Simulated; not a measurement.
{"formula": "KCu2VCl8", "space_group": "P-1", "property": "relaxed structure and formation energy", "method": {"name": "r²SCAN+rVV10", "program": "dft"}, "notes": ["A learned potential took the relaxation's first steps, and DFT finished it. No distortion of lower symmetry was looked for, except any that an order of spins or orbitals brings, so the crystal may be unstable against one.", "The hull is built from a list of measured and predicted phases of these elements, in the same method. Most of those were relaxed by a learned potential and then loosely by DFT, which in a few left the potential's cell as it was.", "In our tests the cohesive energies of 22 transition metals missed by 0.4 eV per atom on average, and a compound carries its elements' errors in proportion.", "A label such as Cl1 counts that element's sites, in the structure's order.", "The formation energy is relative to bcc K, fcc Cu, bcc V and Cl₂ molecules.", "Our list of phases has no other structure of this formula, so none was compared.", "r²SCAN binds monovalent Cu in halides too weakly against divalent Cu and the metal, by 0.3 to 0.5 eV for each Cu atom in our tests against measurement. So it makes the real CuCl, CuBr and CuI unstable, and halides with less Cu too stable.", "Its gap is called direct or indirect in the zone of the magnetic cell, which is twice as large as the crystal's primitive cell and folds its bands.", "Without a U, the gap in r²SCAN+rVV10 of a compound with moments on an open d shell can be several times too narrow.", "r²SCAN+rVV10 can choose the wrong magnetic order, or give one to a crystal that really has none."], "values": {"formation_energy_eV_per_atom": -1.303, "energy_above_hull_meV_per_atom": 59, "cohesive_energy_eV_per_atom": 3.35, "band_gap_eV": 0.2, "gap_is_direct": true, "least_direct_gap_eV": 0.2, "density_g_per_cm3": 2.89, "volume_Å3_per_atom": 23.94, "magnetic_order": "antiferromagnetic", "kind_of_order_is_decided_in_this_method": true, "net_moment_μB_per_formula_unit": 0.0, "dimensions_of_bonding": 3, "is_polar": false, "nearest_neighbours_Å": {"Cu–Cl": 2.23, "V–Cl": 2.24, "K–Cl": 3.12}, "neighbours": {"K": "8 Cl at 3.12 to 3.51 Å [2 more Cl at 4.02 Å]", "Cu": "4 Cl (2 at 2.23, 1 at 2.29 and 1 at 2.40 Å) [CuCl₄, with angles of 95 to 144°]", "V": "6 Cl (2 at 2.24, 2 at 2.35 and 2 at 2.38 Å) [VCl₆ octahedron]", "Cl1": "1 V at 2.38 Å, 1 Cu at 2.40 Å (V–Cl–Cu 119°) and 1 K at 3.27 Å", "Cl2": "1 V at 2.24 Å and 1 K at 3.12 Å", "Cl3": "1 Cu at 2.23 Å and 1 V at 2.35 Å (Cu–Cl–V 107°)", "Cl4": "2 Cu at 2.23 and 2.29 Å (85° apart) and 2 K at 3.22 and 3.51 Å"}, "shortest_distances_of_other_pairs_Å": {"Cu–Cu": 3.05, "Cu–V": 3.68}, "lowest_mixture_of_other_formulas": [{"formula": "CuCl2", "space_group": "C2/m", "share_of_atoms": 0.5, "formation_energy_eV_per_atom": -0.804, "structure_is_from": "the Materials Project"}, {"formula": "K3VCl6", "space_group": "P2_1/c", "share_of_atoms": 0.278, "formation_energy_eV_per_atom": -2.102, "structure_is_by_analogy": true}, {"formula": "VCl3", "space_group": "C2/m", "share_of_atoms": 0.222, "formation_energy_eV_per_atom": -1.696, "structure_is_by_analogy": true}], "energy_above_that_mixture_meV_per_atom": 59}, "structure": {"cell": {"a": 5.932, "b": 6.391, "c": 8.089, "alpha": 72.06, "beta": 80.49, "gamma": 84.23}, "sites": [["K", "1a", 0, 0, 0], ["Cu", "2i", 0.4754, 0.5257, 0.8099], ["V", "1g", 0, 0.5, 0.5], ["Cl", "2i", 0.0834, 0.5129, 0.7743], ["Cl", "2i", 0.1605, 0.8234, 0.3688], ["Cl", "2i", 0.3521, 0.3053, 0.4586], ["Cl", "2i", 0.5069, 0.7718, 0.9581]], "relaxed_in": "r²SCAN+rVV10", "before_relaxation": {"source": "a calculated one from the Alexandria database", "space_group": "P-1", "cell": {"a": 6.076, "b": 6.84, "c": 8.358, "alpha": 70.84, "beta": 82.35, "gamma": 85.76}, "sites": [["K", "1a", 0, 0, 0], ["Cu", "2i", 0.4715, 0.5284, 0.8156], ["V", "1g", 0, 0.5, 0.5], ["Cl", "2i", 0.1056, 0.4877, 0.7665], ["Cl", "2i", 0.1534, 0.8128, 0.3771], ["Cl", "2i", 0.3363, 0.3318, 0.4426], ["Cl", "2i", 0.4844, 0.7645, 0.959]]}}, "notes_on_the_results": {"notes": ["Through its 4 Cl, Cu shares an edge with 1 Cu, and corners with 2 V. Through its 6 Cl, V shares corners with 4 Cu. That count leaves out K."], "on_the_method": {"known_error": "On compounds with a large volume per atom in our tests, it missed measured formation enthalpies by 0.06 eV per atom and volumes by 1.7% on average. Its competing phases and elements may have used any of our builds. Put on one zero, their energies agreed within 0.13 meV per atom in nine of ten, but about one magnetic run in fifty ended in another state."}}, "run_times": {"relaxation_and_ground_state": ["The learned potential PET-OMat, first guess at the structure, which DFT may not use (12 atoms): 8 s on 4 vCPUs (AMD EPYC).", "r²SCAN+rVV10 single point, 33 runs: from 8 s (12 atoms, 75 k-points, light settings) to 77 s (12 atoms, 192 k-points, spin-polarised) on 16 vCPUs, summing to 15 min.", "r²SCAN+rVV10 relaxation, 4 runs (spin-polarised): from 20 s (12 atoms, 75 k-points, 2 steps) to 2.4 min (24 atoms, 84 k-points, 7 steps) on 16 vCPUs (Intel Xeon), summing to 5.2 min.", "r²SCAN+rVV10 single point (12 atoms, 75 k-points, spin-polarised, light settings): 4.3 min on 16 vCPUs (Intel Xeon).", "r²SCAN+rVV10 single point with band energies, 2 runs (24 atoms, 84 k-points, spin-polarised): 2.2 min (bands at 155 k-points) and 2.5 min (bands at 37 k-points) on 16 vCPUs (Intel Xeon).", "Together these used 7.8 vCPU-hours."]}}